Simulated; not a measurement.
{"material": "amorphous Ge₅₀Se₃₁Te₁₉", "nominal_atomic_percent": {"Ge": 50.0, "Se": 31.0, "Te": 19.0}, "how_its_cells_were_made": "A learned potential (a NEP) cooled 6 melts of about 100 atoms (starting temperature 1200 K) at 0.7 K/ps, under 0.3 GPa, and another, PET-MAD, annealed them. VASP, in r²SCAN+rVV10 without spin, then relaxed each glass's atoms and volume at 0 K. The melts were cooled under a load, which was chosen to bring six trial glasses near their measured densities. So fast a quench leaves more disorder than a real glass has, and the composition may really crystallise or unmix.", "cell": "Number 6 of 6. One cell's values scatter about the glass's.", "atoms_in_the_cell": {"Ge": 50, "Se": 31, "Te": 19}, "structure": {"method": "A learned potential's quench, last relaxed in r²SCAN+rVV10 by our DFT code.", "cubic_cell_side_angstrom": 14.014, "positions_angstrom": {"Ge": [[1.14, 6.0, 12.95], [11.44, 10.91, 12.16], [12.39, 3.69, 6.49], [5.42, 1.15, 1.69], [9.02, 10.1, 8.14], [12.82, 6.57, 2.18], [11.89, 0.04, 0.51], [9.16, 12.52, 8.91], [3.11, 9.23, 7.05], [5.51, 1.69, 9.23], [2.79, 2.44, 12.48], [7.63, 4.52, 11.6], [7.01, 8.22, 12.64], [1.57, 0.1, 10.2], [4.61, 6.54, 3.65], [2.79, 8.85, 11.29], [9.17, 3.11, 8.14], [4.73, 3.71, 6.73], [12.32, 4.81, 9.63], [6.29, 5.75, 6.56], [4.49, 6.76, 0.52], [8.87, 8.26, 5.08], [9.3, 8.61, 10.15], [7.55, 6.78, 10.27], [9.64, 4.56, 13.19], [0.54, 5.68, 4.51], [8.4, 12.5, 0.89], [7.23, 13.89, 6.72], [0.23, 13.68, 13.78], [1.33, 11.5, 10.16], [1.17, 2.1, 8.61], [2.41, 10.46, 3.04], [9.74, 8.12, 1.6], [0.93, 12.09, 6.55], [4.35, 13.75, 4.66], [1.9, 4.6, 8.6], [12.07, 3.35, 3.01], [10.43, 0.89, 12.67], [11.52, 0.8, 2.87], [3.8, 0.46, 7.01], [12.98, 8.94, 8.09], [5.46, 8.17, 7.07], [2.59, 13.16, 0.73], [11.4, 8.73, 13.85], [6.19, 12.22, 3.9], [6.0, 8.61, 2.24], [1.04, 9.62, 0.24], [1.71, 4.86, 2.42], [10.02, 12.34, 4.81], [7.22, 2.2, 0.31]], "Se": [[7.15, 2.39, 6.85], [10.67, 6.77, 3.36], [10.98, 11.86, 0.48], [6.9, 13.17, 9.16], [9.23, 3.17, 1.15], [12.33, 12.99, 4.24], [11.66, 8.21, 10.15], [4.74, 10.16, 3.97], [7.17, 9.93, 6.49], [5.91, 3.81, 13.13], [1.49, 0.96, 6.49], [8.66, 9.98, 12.04], [13.96, 3.21, 4.72], [13.93, 11.66, 12.48], [5.65, 12.82, 1.48], [6.95, 5.85, 4.29], [13.41, 11.48, 8.55], [13.01, 9.12, 1.71], [5.16, 1.87, 3.91], [11.01, 3.01, 11.82], [0.43, 8.3, 12.22], [3.12, 1.6, 0.9], [0.55, 4.7, 10.74], [8.04, 0.31, 12.98], [9.76, 13.86, 6.99], [7.75, 2.53, 10.31], [12.68, 2.33, 8.49], [4.34, 4.06, 9.18], [12.92, 5.83, 7.34], [4.11, 4.57, 2.11], [0.44, 1.33, 12.03]], "Te": [[7.88, 6.6, 0.64], [5.63, 8.47, 9.64], [2.0, 13.18, 3.44], [5.22, 9.77, 13.89], [1.17, 9.42, 5.29], [8.61, 5.86, 7.88], [0.19, 3.31, 1.0], [3.42, 11.81, 7.91], [8.89, 0.3, 2.99], [10.88, 9.88, 6.31], [3.71, 6.27, 11.97], [2.94, 5.81, 5.81], [3.99, 0.27, 11.34], [11.09, 13.39, 10.58], [1.75, 7.98, 8.95], [2.14, 7.44, 1.63], [10.15, 3.41, 5.36], [8.49, 9.99, 2.94], [11.9, 6.05, 13.49]]}}, "density": {"method": "The volume that VASP's r²SCAN+rVV10 gave after the learned potential's quench.", "known_error": "It was about 4% under the measured density in 32 chalcogenide glasses and films.", "g_per_cm3": 5.13}, "thermal_conductivity": {"method": "Calculated by the harmonic theory of Allen and Feldman, in r²SCAN+rVV10 without spin, by our plane-wave PAW DFT code. That relaxed the cell's atoms again at its volume, to 0.003 eV/Å, and found its force constants by perturbation theory, at 300 eV and Γ. They were interpolated to 4×4×4 wavevectors. The long-ranged forces of the Born charges are left out in this cell, where the filled and empty levels at that k-point, which may be a defect's, lie within 0.5 eV, and the levels there are smeared by 0.05 eV. A mode's diffusivity sums its couplings to the others by the heat flux, and we gave that sum's delta function a Gaussian's standard deviation of 0.37 meV, which is four spacings of the lower half of the modes. The modes have Bose–Einstein statistics, and the structure is frozen at every temperature. Anharmonicity, the long free paths of sound waves, any electrons' heat and a film's interfaces are left out.", "known_error": "It usually reads low, and it failed its check on changes. For about 35 chalcogenide glasses and films at room temperature, it gave a median of about 0.75 of the measured value, and 0.6 to 1.15 for eight in ten. Most bulk selenides read about 0.7, as did Ge₂Sb₂Te₅, the best-measured film, while one laboratory's films and two Te-rich glasses mostly read high. It followed the changes among bulk Ge–Ga–Se glasses, but among like tellurides it did worse than assuming none. Other temperatures are unchecked, and many such glasses soften or crystallise below 600 K.", "at_300_k_w_per_m_k": 0.2, "along_x_y_and_z_at_300_k_w_per_m_k": [0.189, 0.186, 0.225], "by_temperature_w_per_m_k": {"100 K": 0.181, "150 K": 0.192, "200 K": 0.196, "250 K": 0.199, "300 K": 0.2, "400 K": 0.201, "500 K": 0.202, "600 K": 0.202}}, "run_times": ["r²SCAN+rVV10 relaxation, perturbation theory and Allen–Feldman sums in our DFT code (100 atoms): 900 s on 16 vCPUs (AMD EPYC)."]}